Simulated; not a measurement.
{"formula": "SnTa2O6", "space_group": "C2/c", "property": "Pockels effect", "method": {"name": "the symmetry of the structure as r²SCAN relaxed it, within 0.03 Å", "program": "dft", "known_error": "It is exact for that structure, but the relaxation can lose a weak distortion, and can't find one that the starting structure's symmetry forbids."}, "notes": ["The values leave out spin–orbit coupling.", "The remaining notes are on the crystal's structure and ground state.", "The gap in r²SCAN is typically 20 to 30% too narrow, by our tests."], "structure": {"cell": {"a": 17.264, "b": 4.87, "c": 5.556, "beta": 91.38}, "sites": [["Sn", "4e", 0, 0.2289, 0.25], ["Ta", "8f", 0.1699, 0.2434, 0.6635], ["O", "8f", 0.073, 0.08, 0.5945], ["O", "8f", 0.1442, 0.4594, 0.9279], ["O", "8f", 0.2188, 0.062, 0.3515]], "relaxed_in": "r²SCAN", "starting_structure": "a calculated one from the Materials Project"}, "values": {"largest_r_pm_per_V": 0.0, "largest_n3r_pm_per_V": 0.0, "largest_n3r_over_the_permittivity_along_the_field_pm_per_V": 0.0}, "ground_state": {"method": "r²SCAN", "program": "dft", "energy_above_hull_meV_per_atom": 0, "magnetic_order": "none"}, "notes_on_the_results": {"notes": ["It is zero, since the crystal has an inversion centre.", "The remaining notes are on the crystal's structure and ground state.", "The crystal's relaxation began in space group Cc with 18 atoms in the primitive cell, and ended within 0.03 Å of the higher symmetry of space group C2/c."]}}